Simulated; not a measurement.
{"material": "Tl(0001) on Pt₂Si(112) (ThH₂ structure)", "family": "metal films on silicides and a germanide", "design": {"metal": "Tl(0001)", "substrate": "Pt2Si(112)"}, "interface": "Tl(0001) on Pt₂Si(112) (ThH₂ structure)", "metal_structure": "hcp", "model": "A clean film on a clean face, at 0 K. It is strained to a common cell with at least six of its atoms to a layer, and never to a smaller one or a multiple of that, even where the two lattices match, so it usually meets the face at many different sites. The work of adhesion is the work to part them, or twice the metal's surface energy if that is less. The contact angle follows from it by the Young–Dupré equation.", "method": "r²SCAN+rVV10 with PAW at 450 eV, in the DFT code. The learned potential PET-MAD searched for the face's reconstruction and the film's placing, and DFT relaxed the lowest that it found, with the ceramic's lower half held and the film's outer layers rigid. There is no dipole correction. Each material's crystal and surface energy, and an insulator's band edges, were calculated once beforehand, and aren't among this design's timed runs.", "check_against_measurements": {"summary": "No measurement of wetting was found for these crystals, so the values are unchecked. On insulating oxides and halides, the same method's changes were 0.73 J/m² off, against 0.84 for predicting none.", "properties": {}}, "known_limit": "The work to part is the strained film's, while the metal's surface energy is the unstrained one. The contact angle, the cap on the work of adhesion and any interface energy therefore mix the two, and may be biased where the strain changes the film's area by over 5%, as it does in this cell. The size of that bias wasn't calculated.", "caution": "Some of these results are doubtful; see the notes after them.", "work_of_adhesion_J_per_m2": 0.94, "work_to_part_J_per_m2": 1.71, "work_to_part_before_sides_relax_J_per_m2": 2.11, "work_to_part_by_PET_MAD_J_per_m2": 1.54, "given_back_as_sides_relax_J_per_m2": {"film": 0.32, "ceramic": 0.07}, "contact_angle_degrees": 0, "metal_surface_energy_J_per_m2": 0.47, "ceramic_surface_energy_mean_of_both_faces_J_per_m2": 1.81, "first_layer_above_highest_ceramic_atom_angstrom": 2.29, "first_layer_to_nearest_ceramic_atom": {"Tl–Si": {"least_angstrom": 3.32, "mean_angstrom": 3.4, "film_atoms": 12, "film_atoms_near_the_least": 12, "near_means_within_angstrom": 0.35}, "Tl–Pt": {"least_angstrom": 2.96, "mean_angstrom": 3.04, "film_atoms": 12, "film_atoms_near_the_least": 12, "near_means_within_angstrom": 0.35}}, "in_the_top_angstrom_of_a_cell_of_the_bare_face": "1 Si and 2 Pt", "area_angstrom2": 135.8, "film_principal_strains": [0.0632, 0.0095], "angle_as_laid_between_film_shortest_in_plane_bond_and_face_shortest_repeat_degrees": 31.3, "k_mesh": [3, 2, 1], "crystals": ["Pt₂Si is indexed in I4/mmm, with a = 3.935 Å, c = 5.933 Å, as DFT relaxed it. It started from the Crystallography Open Database's entry 1539010, which PET-MAD relaxed first."], "structure_relaxed_by_PET_MAD": {"cell_angstrom": [[-11.129, 0.0, 0.0], [0.0, -12.201, 0.0], [0.0, 0.0, 30.062]], "elements": ["Si", "Si", "Si", "Si", "Si", "Si", "Pt", "Pt", "Pt", "Pt", "Pt", "Pt", "Pt", "Pt", "Pt", "Pt", "Pt", "Pt", "Si", "Si", "Si", "Si", "Si", "Si", "Pt", "Pt", "Pt", "Pt", "Pt", "Pt", "Pt", "Pt", "Pt", "Pt", "Pt", "Pt", "Si", "Si", "Si", "Si", "Si", "Si", "Pt", "Pt", "Pt", "Pt", "Pt", "Pt", "Pt", "Pt", "Pt", "Pt", "Pt", "Pt", "Pt", "Pt", "Pt", "Pt", "Pt", "Pt", "Pt", "Pt", "Pt", "Pt", "Pt", "Pt", "Si", "Si", "Si", "Si", "Si", "Si", "Pt", "Pt", "Pt", "Pt", "Pt", "Pt", "Pt", "Pt", "Pt", "Pt", "Pt", "Pt", "Si", "Si", "Si", "Si", "Si", "Si", "Tl", "Tl", "Tl", "Tl", "Tl", "Tl", "Tl", "Tl", "Tl", "Tl", "Tl", "Tl", "Tl", "Tl", "Tl", "Tl", "Tl", "Tl", "Tl", "Tl", "Tl", "Tl", "Tl", "Tl", "Tl", "Tl", "Tl", "Tl", "Tl", "Tl", "Tl", "Tl", "Tl", "Tl", "Tl", "Tl", "Tl", "Tl", "Tl", "Tl", "Tl", "Tl", "Tl", "Tl", "Tl", "Tl", "Tl", "Tl"], "positions_angstrom": [[-2.785, -5.712, 5.5], [-8.349, -5.712, 5.5], [-2.785, -1.645, 5.5], [-8.349, -1.645, 5.5], [-2.785, -9.779, 5.5], [-8.349, -9.779, 5.5], [-4.129, -7.745, 5.642], [-9.694, -7.745, 5.642], [-4.129, -3.678, 5.642], [-9.694, -3.678, 5.642], [-4.129, -11.812, 5.642], [-9.694, -11.812, 5.642], [-1.443, -7.745, 5.645], [-7.008, -7.745, 5.645], [-1.443, -3.678, 5.645], [-7.008, -3.678, 5.645], [-1.443, -11.812, 5.645], [-7.008, -11.812, 5.645], [-0.001, -7.744, 7.542], [-5.566, -7.744, 7.542], [-0.001, -3.677, 7.542], [-5.566, -3.677, 7.542], [-0.001, -11.811, 7.542], [-5.566, -11.811, 7.542], [-1.387, -5.711, 7.583], [-6.951, -5.711, 7.583], [-1.387, -1.644, 7.583], [-6.951, -1.644, 7.583], [-1.387, -9.778, 7.583], [-6.951, -9.778, 7.583], [-4.179, -5.71, 7.583], [-9.744, -5.71, 7.583], [-4.179, -1.644, 7.583], [-9.744, -1.644, 7.583], [-4.179, -9.777, 7.583], [-9.744, -9.777, 7.583], [-2.782, -5.71, 9.574], [-8.346, -5.71, 9.574], [-2.782, -1.643, 9.574], [-8.346, -1.643, 9.574], [-2.782, -9.777, 9.574], [-8.346, -9.777, 9.574], [-4.173, -7.743, 9.574], [-9.738, -7.743, 9.574], [-4.173, -3.676, 9.574], [-9.738, -3.676, 9.574], [-4.173, -11.81, 9.574], [-9.738, -11.81, 9.574], [-1.391, -7.743, 9.574], [-6.955, -7.743, 9.574], [-1.391, -3.676, 9.574], [-6.955, -3.676, 9.574], [-1.391, -11.81, 9.574], [-6.955, -11.81, 9.574], [-1.377, -5.71, 11.579], [-6.943, -5.712, 11.581], [-1.378, -1.644, 11.581], [-6.944, -1.644, 11.582], [-1.377, -9.779, 11.577], [-6.943, -9.78, 11.578], [-4.183, -5.712, 11.58], [-9.748, -5.712, 11.58], [-4.182, -1.645, 11.584], [-9.747, -1.646, 11.582], [-4.184, -9.782, 11.577], [-9.747, -9.781, 11.581], [0.003, -7.745, 11.692], [-5.563, -7.745, 11.689], [0.004, -3.677, 11.695], [-5.565, -3.677, 11.693], [0.003, -11.812, 11.697], [-5.562, -11.813, 11.694], [-4.151, -7.749, 13.692], [-9.717, -7.746, 13.695], [-4.154, -3.676, 13.689], [-9.72, -3.68, 13.709], [-4.152, -11.817, 13.702], [-9.718, -11.826, 13.703], [-1.406, -7.746, 13.695], [-6.971, -7.754, 13.695], [-1.405, -3.677, 13.701], [-6.973, -3.68, 13.701], [-1.405, -11.819, 13.702], [-6.969, -11.822, 13.703], [-2.777, -5.715, 13.562], [-8.348, -5.713, 13.563], [-2.776, -1.646, 13.571], [-8.347, -1.648, 13.57], [-2.779, -9.783, 13.557], [-8.344, -9.784, 13.561], [-11.155, -9.76, 15.537], [-13.807, -11.812, 16.428], [-11.098, -5.676, 15.533], [-13.851, -7.776, 16.427], [-16.635, -9.796, 15.516], [-16.684, -13.792, 15.551], [-14.082, -3.864, 16.373], [-16.729, -5.808, 15.542], [-8.388, -11.62, 16.398], [-11.107, -13.921, 15.562], [-8.166, -3.704, 16.435], [-8.374, -7.865, 16.418], [-9.765, -9.614, 19.015], [-11.458, -12.655, 18.818], [-9.9, -3.507, 19.09], [-11.542, -6.5, 18.862], [-13.422, -9.656, 19.106], [-15.477, -12.677, 19.028], [-13.357, -3.241, 19.295], [-15.333, -6.454, 19.05], [-17.129, -9.595, 18.879], [-7.86, -12.957, 19.166], [-16.992, -3.523, 18.919], [-7.837, -6.352, 19.172], [-11.588, -10.202, 21.804], [-13.443, -13.252, 21.804], [-11.588, -4.102, 21.804], [-13.443, -7.152, 21.804], [-15.297, -10.202, 21.804], [-17.152, -13.252, 21.804], [-15.297, -4.102, 21.804], [-17.152, -7.152, 21.804], [-7.878, -10.202, 21.804], [-9.733, -13.252, 21.804], [-7.878, -4.102, 21.804], [-9.733, -7.152, 21.804], [-9.733, -9.186, 24.562], [-11.588, -12.236, 24.562], [-9.733, -3.085, 24.562], [-11.588, -6.135, 24.562], [-13.443, -9.186, 24.562], [-15.297, -12.236, 24.562], [-13.443, -3.085, 24.562], [-15.297, -6.135, 24.562], [-17.152, -9.186, 24.562], [-7.878, -12.236, 24.562], [-17.152, -3.085, 24.562], [-7.878, -6.135, 24.562]]}, "structure_relaxed_by_DFT": {"cell_angstrom": [[-11.129, 0.0, 0.0], [0.0, -12.201, 0.0], [0.0, 0.0, 30.062]], "elements": ["Si", "Si", "Si", "Si", "Si", "Si", "Pt", "Pt", "Pt", "Pt", "Pt", "Pt", "Pt", "Pt", "Pt", "Pt", "Pt", "Pt", "Si", "Si", "Si", "Si", "Si", "Si", "Pt", "Pt", "Pt", "Pt", "Pt", "Pt", "Pt", "Pt", "Pt", "Pt", "Pt", "Pt", "Si", "Si", "Si", "Si", "Si", "Si", "Pt", "Pt", "Pt", "Pt", "Pt", "Pt", "Pt", "Pt", "Pt", "Pt", "Pt", "Pt", "Pt", "Pt", "Pt", "Pt", "Pt", "Pt", "Pt", "Pt", "Pt", "Pt", "Pt", "Pt", "Si", "Si", "Si", "Si", "Si", "Si", "Pt", "Pt", "Pt", "Pt", "Pt", "Pt", "Pt", "Pt", "Pt", "Pt", "Pt", "Pt", "Si", "Si", "Si", "Si", "Si", "Si", "Tl", "Tl", "Tl", "Tl", "Tl", "Tl", "Tl", "Tl", "Tl", "Tl", "Tl", "Tl", "Tl", "Tl", "Tl", "Tl", "Tl", "Tl", "Tl", "Tl", "Tl", "Tl", "Tl", "Tl", "Tl", "Tl", "Tl", "Tl", "Tl", "Tl", "Tl", "Tl", "Tl", "Tl", "Tl", "Tl", "Tl", "Tl", "Tl", "Tl", "Tl", "Tl", "Tl", "Tl", "Tl", "Tl", "Tl", "Tl"], "positions_angstrom": [[-2.785, -5.712, 5.5], [-8.349, -5.712, 5.5], [-2.785, -1.645, 5.5], [-8.349, -1.645, 5.5], [-2.785, -9.779, 5.5], [-8.349, -9.779, 5.5], [-4.129, -7.745, 5.642], [-9.694, -7.745, 5.642], [-4.129, -3.678, 5.642], [-9.694, -3.678, 5.642], [-4.129, -11.812, 5.642], [-9.694, -11.812, 5.642], [-1.443, -7.745, 5.645], [-7.008, -7.745, 5.645], [-1.443, -3.678, 5.645], [-7.008, -3.678, 5.645], [-1.443, -11.812, 5.645], [-7.008, -11.812, 5.645], [-0.001, -7.744, 7.542], [-5.566, -7.744, 7.542], [-0.001, -3.677, 7.542], [-5.566, -3.677, 7.542], [-0.001, -11.811, 7.542], [-5.566, -11.811, 7.542], [-1.387, -5.711, 7.583], [-6.951, -5.711, 7.583], [-1.387, -1.644, 7.583], [-6.951, -1.644, 7.583], [-1.387, -9.778, 7.583], [-6.951, -9.778, 7.583], [-4.179, -5.71, 7.583], [-9.744, -5.71, 7.583], [-4.179, -1.644, 7.583], [-9.744, -1.644, 7.583], [-4.179, -9.777, 7.583], [-9.744, -9.777, 7.583], [-2.782, -5.71, 9.574], [-8.346, -5.71, 9.574], [-2.782, -1.643, 9.574], [-8.346, -1.643, 9.574], [-2.782, -9.777, 9.574], [-8.346, -9.777, 9.574], [-4.173, -7.743, 9.574], [-9.738, -7.743, 9.574], [-4.173, -3.676, 9.574], [-9.738, -3.676, 9.574], [-4.173, -11.81, 9.574], [-9.738, -11.81, 9.574], [-1.391, -7.743, 9.574], [-6.955, -7.743, 9.574], [-1.391, -3.676, 9.574], [-6.955, -3.676, 9.574], [-1.391, -11.81, 9.574], [-6.955, -11.81, 9.574], [-1.381, -5.709, 11.566], [-6.945, -5.714, 11.567], [-1.381, -1.651, 11.572], [-6.946, -1.647, 11.57], [-1.38, -9.782, 11.563], [-6.946, -9.783, 11.565], [-4.185, -5.711, 11.565], [-9.749, -5.71, 11.568], [-4.183, -1.646, 11.571], [-9.747, -1.652, 11.572], [-4.185, -9.784, 11.563], [-9.749, -9.78, 11.565], [-0.001, -7.746, 11.642], [-5.564, -7.748, 11.64], [0.0, -3.679, 11.656], [-5.569, -3.678, 11.641], [0.002, -11.818, 11.641], [-5.565, -11.817, 11.648], [-4.151, -7.758, 13.618], [-9.718, -7.747, 13.627], [-4.152, -3.684, 13.618], [-9.715, -3.686, 13.643], [-4.151, -11.819, 13.632], [-9.716, -11.826, 13.622], [-1.417, -7.751, 13.618], [-6.982, -7.76, 13.618], [-1.416, -3.688, 13.642], [-6.981, -3.688, 13.624], [-1.417, -11.824, 13.616], [-6.981, -11.815, 13.627], [-2.783, -5.723, 13.54], [-8.348, -5.72, 13.542], [-2.782, -1.657, 13.555], [-8.344, -1.652, 13.557], [-2.783, -9.787, 13.536], [-8.35, -9.786, 13.54], [-11.166, -9.754, 15.44], [-13.752, -11.786, 16.402], [-11.103, -5.67, 15.463], [-13.828, -7.724, 16.416], [-16.631, -9.786, 15.445], [-16.695, -13.769, 15.486], [-14.161, -3.892, 16.355], [-16.734, -5.832, 15.462], [-8.417, -11.527, 16.378], [-11.1, -13.91, 15.479], [-8.125, -3.734, 16.425], [-8.4, -7.832, 16.398], [-9.825, -9.509, 18.987], [-11.395, -12.556, 18.838], [-9.909, -3.41, 19.06], [-11.539, -6.411, 18.852], [-13.405, -9.594, 19.068], [-15.48, -12.585, 19.005], [-13.353, -3.15, 19.233], [-15.372, -6.417, 19.015], [-17.138, -9.533, 18.83], [-7.831, -12.877, 19.117], [-16.961, -3.444, 18.927], [-7.83, -6.278, 19.121], [-11.593, -10.242, 21.696], [-13.448, -13.293, 21.696], [-11.593, -4.142, 21.696], [-13.448, -7.192, 21.696], [-15.302, -10.242, 21.696], [-17.157, -13.293, 21.696], [-15.302, -4.142, 21.696], [-17.157, -7.192, 21.696], [-7.883, -10.242, 21.696], [-9.738, -13.293, 21.696], [-7.883, -4.142, 21.696], [-9.738, -7.192, 21.696], [-9.738, -9.226, 24.454], [-11.593, -12.276, 24.454], [-9.738, -3.125, 24.454], [-11.593, -6.176, 24.454], [-13.448, -9.226, 24.454], [-15.302, -12.276, 24.454], [-13.448, -3.125, 24.454], [-15.302, -6.176, 24.454], [-17.157, -9.226, 24.454], [-7.883, -12.276, 24.454], [-17.157, -3.125, 24.454], [-7.883, -6.176, 24.454]]}, "work_of_adhesion_is_capped": "The calculated work to part is larger than the metal's own work of cohesion, so the work of adhesion is the latter. The work to part is the interface's, and a margin of under about 0.1 J/m² doesn't settle which would break first.", "notes_on_the_results": {"warnings": ["The first layer's atoms have moved sideways against one another by 1.2 Å in rms, so that layer has turned or rearranged under the rest of the film, and the results are for that structure. In PET-MAD this placing takes 1.54 J/m² to part, against a median of 1.45 for all 16."]}, "run_times": ["search of a film's placings with PET-MAD (138 atoms): 163 s on 16 vCPUs (AMD EPYC).", "r²SCAN+rVV10 relaxation of a slab, 5 runs (48 to 138 atoms): 49 to 588 s each on 16 vCPUs (AMD EPYC, Intel Xeon)."]}